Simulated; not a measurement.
{"formula": "MgRuGa", "space_group": "I4mm", "property": "orbital make-up of the electronic states", "method": {"name": "r²SCAN, with Löwdin's projections of the states", "program": "our DFT code", "known_error": "In our tests on 61 crystals, our DFT code and VASP agreed within 0.05 eV on a centre and 1 point on a share nine times in ten, but another choice of orbitals often changes a share by 10 to 60% of itself, and typically moves a centre by 0.1 eV, or by 0.3 for an early metal's d and 0.7 for a metal's p."}, "notes": ["Our DFT code projects the states on free atoms' orbitals, made orthogonal by Löwdin's method, and our own script averages over energy, so counts and shares are approximate.", "A shell's centre is the mean energy of the middle 80% of its filled states, over all its element's atoms, and its marks are the means around their 10% and 90% points. Its count includes its share of the bonds, so a formally empty shell has one too.", "Energies are from the Fermi level, and states are counted down to −12 eV, or −17 for Ga 4s and Ga 4p. A shell may have gaps between its marks, so its centre is a mean and needn't be a level. Weight in a distant band can pull a mark far out, and the centre too.", "Densities of states are of both spins, and are converged to about 5%, except beside narrow peaks and in dips. Those at the Fermi level are averaged over about 0.1 eV, so beside a steep edge they take in its tail.", "The rest of the states lies in shells that aren't named, such as most elements' outer s, or in no orbital, as between the atoms. Most metals' empty p shells aren't projected on, so their neighbours' counts and shares take in part of that weight."], "caution": "The crystal's structure or ground state is in some doubt; see the notes after the results.", "structure": {"cell": {"a": 3.191, "c": 9.027}, "sites": [["Mg", "2a", 0, 0, 0], ["Ru", "2a", 0, 0, 0.324], ["Ga", "2a", 0, 0, 0.6982]], "relaxed_in": "r²SCAN", "starting_structure": "a calculated one from the Alexandria database"}, "values": {"filled_shells": {"Ru 4d": {"electrons_per_atom": 7.8, "centre_eV": -1.82, "lower_mark_eV": -4.1, "upper_mark_eV": -0.6}, "Ga 4s": {"electrons_per_atom": 1.2, "centre_eV": -6.91, "lower_mark_eV": -8.9, "upper_mark_eV": -2.9}, "Ga 4p": {"electrons_per_atom": 2.4, "centre_eV": -3.27, "lower_mark_eV": -6.6, "upper_mark_eV": -0.8}}, "states_at_the_fermi_level_per_eV_per_atom": 0.4, "mean_states_per_eV_per_atom_in_ranges_from_the_fermi_level": {"−1.5 to 0 eV": 0.99, "−0.3 to 0 eV": 0.53, "0 to 0.3 eV": 0.37, "0 to 1.5 eV": 0.36}, "shares_at_the_fermi_level_percent": {"Ru 4d": 50, "Ga 4p": 29, "Ga 4s": 6, "the rest": 15}, "states_at_the_fermi_level_per_eV_per_atom_of_its_element": {"Ru 4d": 0.61, "Ga 4s": 0.073, "Ga 4p": 0.35}}, "ground_state": {"method": "r²SCAN", "program": "our DFT code", "energy_above_hull_meV_per_atom": 37, "magnetic_order": "none"}, "notes_on_the_results": {"notes": ["Within 1.5 eV of the Fermi level the density of states, per eV and atom and averaged over about 0.1 eV, is highest (1.69) at −1.15 eV. It stays above half of that from −2.18 to −0.83 eV, which reaches beyond those 1.5 eV. Within 1.5 eV of the Fermi level it is lowest (0.095) at +1.00 eV.", "The remaining notes are on the crystal's structure and ground state.", "Another structure of this formula, one from OQMD in space group Cmcm, lies 7 meV per atom below the crystal."]}, "run_times": {"this_property": ["Our DFT code, r²SCAN single point with density of states (3 atoms, 12×12×12 k-mesh, 22×22×22 k-mesh for the density of states): 49 s on 4 vCPUs (Intel Xeon)."]}}